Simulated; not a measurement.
{"formula": "Sr2MgPt2In3", "space_group": "Cm", "property": "electric field gradients and quadrupole couplings", "method": {"name": "r²SCAN", "program": "dft", "known_error": "These runs use's own PAW data, which differ from the ground state's."}, "notes": ["The gradients are for atoms at rest. Vzz is the tensor's principal value of largest size. A coupling is the size of eQVzz/h, for the isotope's tabulated quadrupole moment Q (Stone, IAEA, INDC(NDS)-0833, 2021). A site's number counts its element's sites in the structure's order.", "Spin–orbit coupling is left out, which can move the gradients at and beside Pt and In. In our tests it moved some heavy elements' by next to nothing, and Bi's in Bi₂Se₃ by over half."], "caution": "Some of these results are doubtful; see the notes after them.", "values": {"sites": {"Sr1": {"Vzz_1e21_V_per_m2": 6.68, "asymmetry": 0.85, "isotope": "87Sr", "quadrupole_coupling_size_MHz": 49.3, "highest_NQR_line_MHz": 7.71}, "Sr2": {"Vzz_1e21_V_per_m2": 6.2, "asymmetry": 0.83, "isotope": "87Sr", "quadrupole_coupling_size_MHz": 45.7, "highest_NQR_line_MHz": 7.18}, "Mg": {"Vzz_1e21_V_per_m2": 1.82, "asymmetry": 0.25, "isotope": "25Mg", "quadrupole_coupling_size_MHz": 8.76, "highest_NQR_line_MHz": 2.59}, "Pt1": {"Vzz_1e21_V_per_m2": 22.9, "asymmetry": 0.01, "Vzz_axis": "at 58° to its shortest bond (to Mg)"}, "Pt2": {"Vzz_1e21_V_per_m2": 20.9, "asymmetry": 0.31, "Vzz_axis": "towards a neighbouring Sr"}, "In1": {"Vzz_1e21_V_per_m2": 9.88, "asymmetry": 0.58, "isotope": "115In", "quadrupole_coupling_size_MHz": 184, "highest_NQR_line_MHz": 29.9}, "In2": {"Vzz_1e21_V_per_m2": 4.06, "asymmetry": 0.42, "isotope": "115In", "quadrupole_coupling_size_MHz": 75.9, "highest_NQR_line_MHz": 12.5}, "In3": {"Vzz_1e21_V_per_m2": 7.99, "asymmetry": 0.11, "isotope": "115In", "quadrupole_coupling_size_MHz": 149, "highest_NQR_line_MHz": 24.8}}}, "structure": {"cell": {"a": 10.935, "b": 4.453, "c": 8.061, "beta": 90.23}, "sites": [["Sr", "2a", 0, 0, 0], ["Sr", "2a", 0.1156, 0, 0.5006], ["Mg", "2a", 0.3901, 0, 0.3072], ["Pt", "2a", 0.2819, 0, 0.9984], ["Pt", "2a", 0.8356, 0, 0.4982], ["In", "2a", 0.4047, 0, 0.6914], ["In", "2a", 0.7127, 0, 0.1969], ["In", "2a", 0.7143, 0, 0.8056]], "relaxed_in": "r²SCAN", "starting_structure": "a calculated one from the Open Quantum Materials Database"}, "ground_state": {"method": "r²SCAN", "program": "dft", "energy_above_hull_meV_per_atom": 7, "magnetic_order": "none"}, "notes_on_the_results": {"notes": ["By Löwdin's projections in the DFT code, Pt1's d orbitals hold 9.15 electrons, and dxy + dx²−y² − (dxz + dyz)/2 − dz² is −0.09, with z along the axis of Vzz; Pt2's d orbitals hold 9.20 electrons, and dxy + dx²−y² − (dxz + dyz)/2 − dz² is −0.04, with z along the axis of Vzz. These counts move charge from anions to cations, so they compare only between sites with like neighbours, and to about 0.03 electron. A positive imbalance makes Vzz more positive, but uneven p orbitals, which aren't counted, often outweigh it.", "The gradient at Pt1 and Pt2 is what is left of large parts that cancel.", "At Sr1, Sr2, Mg, In1, In2 and In3, a coarser mesh of k-points may change the gradient by up to a quarter, or by 0.04 × 10²¹ V/m² where it is small.", "We haven't compared a gradient at Pt1 and Pt2 with measurement, so the known error doesn't cover it.", "Where the asymmetry is near 1, Vzz's sign and axis say little."]}, "run_times": {"this_property": ["r²SCAN single point with electric field gradients (8 atoms, 1,944 k-points): 50 s on 16 vCPUs (Intel Xeon).", "r²SCAN single point with electric field gradients on a coarser k-mesh as a check (8 atoms, 960 k-points): 3.1 min on 4 vCPUs (Intel Xeon).", "r²SCAN single point (8 atoms, 432 k-points): 24 s on 16 vCPUs (Intel Xeon).", "Together these used 32 vCPU-minutes."]}}